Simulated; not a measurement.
{"formula": "CaAl4O7", "space_group": "C2/c", "property": "core-level binding energy in X-ray photoemission", "of": {"line": "O 1s"}, "method": {"name": "HSE06 without the valence electrons' spin–orbit coupling, with a core electron taken out of one atom in a supercell of 48 atoms, and the valence electrons relaxed (ΔSCF)", "program": "dft", "known_error": "In our tests without moments, this calculation in HSE06 missed 25 measured lines of B to Ti by 0.45 eV on average, mostly on the low side."}, "notes": ["The hole leaves the supercell charged. The DFT code adds 0.91 eV for its periodic images, with the electrons' permittivity of 2.6 to 2.8 that it gives in r²SCAN.", "Counted from the valence band's top, an energy tells as much of that top as of the atom's charge, and a spectrum that is counted from the Fermi level would lie higher.", "The sites of O are numbered as the structure lists them, and a value without a site is the mean over its atoms.", "The energies are the calculation's own, with no measured line to set their scale. In the supercell, the DFT code's search for a lower state of the electrons was off. Satellites, vibrations and surfaces are left out.", "The remaining notes are on the crystal's structure and ground state.", "The gap in r²SCAN is typically 20 to 30% too narrow, by our tests."], "values": {"binding_energy_from_the_valence_band_top_eV": 527.48, "binding_energy_from_the_valence_band_top_by_site_eV": {"O1": 527.25, "O2": 527.17, "O3": 527.17, "O4": 528.22}, "counted_from": "the valence band's top"}, "structure": {"cell": {"a": 12.856, "b": 8.875, "c": 5.449, "beta": 106.51}, "sites": [["Ca", "4e", 0, 0.1937, 0.25], ["Al", "8f", 0.1204, 0.4405, 0.7443], ["Al", "8f", 0.1632, 0.0861, 0.8038], ["O", "4e", 0, 0.468, 0.25], ["O", "8f", 0.1153, 0.0533, 0.0689], ["O", "8f", 0.1185, 0.2549, 0.6488], ["O", "8f", 0.1929, 0.4435, 0.0809]], "relaxed_in": "r²SCAN", "starting_structure": "a measured one from the Crystallography Open Database"}, "ground_state": {"method": "r²SCAN", "program": "dft", "energy_above_hull_meV_per_atom": 2, "magnetic_order": "none"}, "notes_on_the_results": {"notes": ["The same calculation in plain r²SCAN gives a mean of 528.99 eV. Part of that difference is the core's own, and alike in all of the element's crystals."]}, "run_times": {"this_property": ["HSE06 single point (24 atoms, 18 k-points): 1.9 min on 16 vCPUs (Intel Xeon).", "r²SCAN DFPT permittivity and Born charges with their ground state (24 atoms, 36 k-points): 2.4 min on 16 vCPUs (AMD EPYC).", "pydefect, image-charge correction: 2 s on 4 vCPUs (Intel Xeon).", "HSE06 ΔSCF core-level binding energy from a ground state and a spin-polarised core-hole run, 4 runs (48 atoms, 9 k-points): 4.0 to 13 min each on 16 vCPUs, summing to 35 min.", "r²SCAN single point (24 atoms, 18 k-points): 6 s on 4 vCPUs (AMD EPYC).", "r²SCAN ΔSCF core-level binding energy from a ground state and a spin-polarised core-hole run, 4 runs (48 atoms, 9 k-points): 30 to 43 s each on 16 vCPUs, summing to 2.5 min.", "Together these used 11 vCPU-hours."]}}